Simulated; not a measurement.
{"formula": "Sc5Ru4Zn", "space_group": "P4/mmm", "property": "plasma frequency and Fermi velocity", "method": {"name": "r²SCAN", "program": "The DFT code and BoltzTraP2 26.3.1", "known_error": "In our tests on 28 metals, its plasma frequencies missed the measured ones by 13% in the median and were mostly too high, most of all in the magnets Fe and FeSn, at 1.7 and 2.6 times the measured."}, "notes": ["BoltzTraP2 interpolated the bands from 1965 irreducible k-points. The sums over the Fermi surface are at 300 K, without spin–orbit coupling. The plasma frequency is Drude's, unscreened. All electrons are taken to have one mean free path λ, which isn't calculated. Correlations that make electrons heavier are left out."], "structure": {"cell": {"a": 3.224, "c": 16.14}, "sites": [["Sc", "1a", 0, 0, 0], ["Sc", "2g", 0, 0, 0.1952], ["Sc", "2g", 0, 0, 0.3878], ["Ru", "2h", 0.5, 0.5, 0.0992], ["Ru", "2h", 0.5, 0.5, 0.2986], ["Zn", "1d", 0.5, 0.5, 0.5]], "relaxed_in": "r²SCAN", "starting_structure": "a calculated one from the Open Quantum Materials Database"}, "values": {"plasma_frequency_eV": 5.62, "rms_fermi_velocity_1e5_m_per_s": 5.81, "resistivity_times_mean_free_path_1e-16_ohm_m2": 9.64, "lowest_plasma_frequency_eV": 5.22, "highest_plasma_frequency_eV": 5.81, "resistivity_times_mean_free_path_along_best_axis_1e-16_ohm_m2": 8.86, "resistivity_times_mean_free_path_along_worst_axis_1e-16_ohm_m2": 11.7}, "ground_state": {"method": "r²SCAN", "program": "dft", "energy_above_hull_meV_per_atom": 18, "magnetic_order": "none"}, "notes_on_the_results": {"notes": ["The plasma frequency is 5.81 eV in the ab plane and 5.22 along c, with a root mean square of 5.62. On their own k-mesh, these sums have 0.60 states per eV and atom at the Fermi level.", "The resistivity times λ is 8.86 × 10⁻¹⁶ Ω m² in the ab plane and 11.7 along c, with a harmonic mean of 9.64."]}, "run_times": {"this_property": ["r²SCAN single point with band energies (10 atoms, 288 k-points, bands at 56 k-points): 15 s on 4 vCPUs (AMD EPYC).", "r²SCAN single point with band energies, 9 runs (10 atoms, 288 k-points): from 8 s (bands at 132 k-points) to 24 s (bands at 982 k-points) on 16 vCPUs (AMD EPYC), summing to 2.5 min.", "BoltzTraP2, band interpolation and Boltzmann transport, 5 runs (10 atoms, 9 bands): from 6 s (56 irreducible k-points) to 28 s (1,965 irreducible k-points) on 4 vCPUs (AMD EPYC), summing to 63 s.", "Together these used 46 vCPU-minutes."]}}